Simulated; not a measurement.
{"formula": "AgCd2GaSe4", "space_group": "I-42m", "property": "point defect", "of": {"defect": "Li on Cd's site"}, "method": {"name": "r²SCAN+rVV10 supercell at one k-point, searched from several starting structures in PBEsol, corrected for its size, and set against HSE06's band edges", "program": "VASP 6.6.1, with our DFT code for the band edges and the permittivity, and pydefect 0.10.1 for the correction", "known_error": "Twenty-four acceptors' levels were 0.26 eV from measured ones on average, and mostly too deep; formation energies were 0.5 eV off for Schottky and Frenkel pairs, nearly all in halides, and a like calculation of neutral oxygen vacancies was 0.8 eV off."}, "notes": ["Charges from +1 to −1 were calculated, in a supercell of 48 atoms whose images lie 11.2 Å apart. There, at one mean-value k-point, away from Γ, VASP relaxed nine defect structures with PBEsol, and then, with r²SCAN+rVV10, the best at each charge that the defect held. A relaxation stops, often at its first step in the second functional, once it is predicted to gain under 4 meV more in the first or 8 meV in the second, and that gain is counted. One that runs out of steps may have up to 50 meV left. The size correction (after Kumagai and Oba) uses a static permittivity of 10.1 to 10.2 by axis.", "Only the nearest neighbours are listed, so longer bonds may be left out.", "The remaining notes are on the crystal's structure and ground state.", "r²SCAN+rVV10 puts Cu's and Ag's filled d levels too high, so such a compound's gap is typically 0.6 to 1.1 eV too narrow, and can close."], "values": {"host_band_gap_eV": 1.44, "stable_charges": [0, -1], "transition_levels": [{"charges": "0/-1", "above_valence_band_eV": 0.07, "below_conduction_band_eV": 1.38, "kind": "shallow acceptor"}], "formation_energy_with_fermi_level_at_valence_band_top_eV": {"+1": 1.57, "0": 0.97, "-1": 1.03}, "formation_energy_with_fermi_level_in_mid_gap_eV": 0.31, "growth_for_these_energies": {"favours_the_defect": "most", "chemical_potentials_from_elements_at_0_K_eV": {"Li": -2.27, "Cd": -1.4}, "in_equilibrium_with": ["solid CdSe from the Materials Project", "solid AgGaSe₂ from the Materials Project", "solid AgSe₂ (structure by analogy)", "solid Ag₉GaSe₆ from the Materials Project", "solid LiAgGa₂Se₄ from OQMD"]}}, "structure": {"cell": {"a": 6.053, "c": 11.533}, "sites": [["Ag", "2a", 0, 0, 0], ["Cd", "4d", 0, 0.5, 0.25], ["Ga", "2b", 0, 0, 0.5], ["Se", "8i", 0.2334, 0.2334, 0.383]], "relaxed_in": "r²SCAN+rVV10", "starting_structure": "a calculated one from the Alexandria database"}, "ground_state": {"method": "r²SCAN+rVV10", "program": "our DFT code", "energy_above_hull_meV_per_atom": 2, "magnetic_order": "none"}, "notes_on_the_results": {"notes": ["Aligned by the mean electrostatic potential, HSE06's valence-band top lies 0.33 eV below r²SCAN+rVV10's, and its conduction-band bottom 0.26 eV above r²SCAN+rVV10's, whose gap is 0.85 eV with the supercell's settings. Unless it is said below, a deep level stays put while those edges move, so its depth changes by that edge's shift.", "The level (0/−1) is shallow: no deeper state of its hole was found by a search that began in PBEsol, and a hydrogen-like model with a calculated band mass of 0.5 free-electron masses binds it by roughly 0.065 eV. No positive state was found to be stable in the gap (though the crossing (+1/−1) lies only 0.27 eV inside the valence band).", "At a charge of −1, it has 4 Se at 2.53 Å, where Cd had 4 Se at 2.64 Å.", "At a charge of +1 it or the atoms near it can rearrange, but the best such structure that was found misses being stable by 0.60 eV where it comes nearest: it has 4 Se at 2.41 to 2.57 Å, where Cd had 4 Se at 2.64 Å, and lies 0.5 Å off the site, and 2 Se atoms have moved 0.9 to 1.0 Å off their sites, and two Se have formed a bond of 2.44 Å.", "These energies put the crystal 2 meV per atom above its competing phases of other formulas, which is within the functional's error, so it is taken as level with them, which narrows the chemical potentials' range or fixes them.", "With the Fermi level less than 0.41 eV below the conduction-band bottom its energy is below zero, so it would form until it had pushed the Fermi level back."]}, "run_times": {"this_property": ["Our DFT code, r²SCAN single point, 2 runs (8 atoms): 9 s (75 k-points) and 14 s (200 k-points) on 4 vCPUs (AMD EPYC).", "Our DFT code, r²SCAN single point with band energies, 3 runs (8 atoms, 5×5×5 k-mesh): from 10 s (bands at 3 k-points) to 25 s (bands at 70 k-points) on 4 vCPUs (AMD EPYC), summing to 47 s.", "Our DFT code, HSE06 single point with band energies (8 atoms, 75 k-points, bands at 1 k-point): 47 s on 16 vCPUs (AMD EPYC).", "Our DFT code, r²SCAN DFPT Γ-point phonons, permittivity and Born charges with their ground state (8 atoms, 5×5×5 k-mesh, further k-points of its own for the field's response): 67 s on 16 vCPUs (AMD EPYC).", "pydefect, finite-size charge corrections, 9 runs: 2 to 3 s each on 4 vCPUs (AMD EPYC), summing to 21 s.", "Its runs, timed or not, include those on the perfect crystal, and any on an element, but not those behind its hull of competing phases."]}}